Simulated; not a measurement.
{"formula": "MgSc2Te4", "space_group": "Fd-3m", "property": "electronic permittivity and Born charges", "method": {"name": "HSE06 perturbation theory, with the ions held, on the structure from r²SCAN+rVV10", "program": "dft", "known_error": "In our tests of HSE06 on 19 crystals without moments, the electronic permittivity was typically 2% from the measured one, and at worst 35% too low."}, "notes": ["The indices and the reflectance, at normal incidence, hold well below the gap and above the vibrations, and the polarisability is by Clausius and Mossotti's relation.", "Tensors have x along a and y in the plane of a and b, and a Born tensor is that of the atom at its site's listed position, with a row for each direction of the field.", "The structure's stability wasn't tested in HSE06.", "The values leave out spin–orbit coupling.", "The remaining notes are on the crystal's structure and ground state.", "Without spin–orbit coupling, a narrow gap in r²SCAN+rVV10 of a compound of Sb, Te, Hg or Tl can be too wide as well as too narrow.", "With spin–orbit coupling a gap in r²SCAN+rVV10 is usually too narrow, so it needn't be nearer the real one than the gap without."], "caution": "Some of these results are doubtful; see the notes after them.", "values": {"electronic_permittivity": 7.6, "refractive_index": 2.76, "principal_refractive_indices": [2.757, 2.757, 2.757], "birefringence": 0.0, "reflectance_below_the_gap": 0.219, "electronic_polarisability_Å3_per_formula_unit": 35.9, "electronic_permittivity_tensor": [[7.6, 0, 0], [0, 7.6, 0], [0, 0, 7.6]], "born_charges_e": [{"site": "Mg", "mean": 2.46}, {"site": "Sc", "mean": 3.36, "tensor": [[3.36, 0.85, 0.85], [0.85, 3.36, 0.85], [0.85, 0.85, 3.36]]}, {"site": "Te", "mean": -2.3, "tensor": [[-2.3, -0.04, -0.04], [-0.04, -2.3, -0.04], [-0.04, -0.04, -2.3]]}]}, "structure": {"origin_choice": 2, "cell": {"a": 12.054}, "sites": [["Mg", "8a", 0.125, 0.125, 0.125], ["Sc", "16d", 0.5, 0.5, 0.5], ["Te", "32e", 0.2573, 0.2573, 0.2573]], "relaxed_in": "r²SCAN+rVV10", "starting_structure": "a calculated one, made by putting other elements into a structure from the Materials Project or the Crystallography Open Database and relaxing it with the learned potential PET-OMat"}, "ground_state": {"method": "r²SCAN+rVV10", "program": "dft", "energy_above_hull_meV_per_atom": 8, "magnetic_order": "none"}, "notes_on_the_results": {"notes": ["The DFT code puts the error of ε∞ from its k-points at 0.086, or 1.1% of its mean, which is within the 5% that we allow.", "Where the gap without exact exchange is narrow or closed, as it is here, HSE06's electronic permittivity can be far off."]}, "run_times": {"this_property": ["HSE06 single point (14 atoms, 3×3×3 k-mesh): 17 s on 16 vCPUs (AMD EPYC).", "HSE06 DFPT permittivity and Born charges with their ground state (14 atoms, 3×3×3 k-mesh, 6×6×6 k-mesh for the field's response in a reduced basis, 2×2×2 k-mesh for the exact exchange in that response): 14 min on 32 vCPUs (AMD EPYC).", "Together these used 7.5 vCPU-hours."]}}